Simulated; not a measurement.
{"formula": "Mg2ZrZn4", "space_group": "Immm", "property": "Bader charges", "method": {"name": "r²SCAN, with Bader's analysis of the density", "program": "our DFT code", "known_error": "In our tests on over 100 crystals, our DFT code's and VASP's mean charges of an element differed by 0.01 e in the median, and by about 0.3 e at most, in perchlorates, where our DFT code's match a calculation with all the electrons."}, "notes": ["Sites are numbered by element in the order of the structure's list, and are given only where an element's atoms differ by 0.05 e or more.", "A Bader charge is not an oxidation state: in a salt it's usually smaller, and in an alloy it also counts how the atoms share the space.", "Our own script averages the atoms' charges, and gives any maximum of the density on a bond between two like atoms of a non-metal or metalloid to those atoms.", "Electrons between the atoms, as in an electride, count as an atom's unless the density has a maximum there."], "structure": {"cell": {"a": 3.161, "b": 4.325, "c": 17.825}, "sites": [["Mg", "4i", 0, 0, 0.3001], ["Zr", "2b", 0, 0.5, 0.5], ["Zn", "4i", 0, 0, 0.1405], ["Zn", "4j", 0.5, 0, 0.4309]], "relaxed_in": "r²SCAN", "starting_structure": "a calculated one from the Alexandria database"}, "values": {"mean_charges_e": {"Mg": 1.49, "Zr": 1.31, "Zn": -1.07}, "charges_of_unlike_sites_e": {"Zn1": -1.4, "Zn2": -0.74}, "mean_basin_volumes_Å3": {"Mg": 7.2, "Zr": 15.9, "Zn": 22.9}}, "ground_state": {"method": "r²SCAN", "program": "our DFT code", "energy_above_hull_meV_per_atom": 56, "magnetic_order": "none"}, "run_times": {"this_property": ["Our DFT code, r²SCAN single point with Bader charges (7 atoms, 960 k-points): 15 s on 4 vCPUs (AMD EPYC)."]}}